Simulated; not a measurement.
{"formula": "Lu3Tl5", "space_group": "Cmcm", "property": "optical response and colour of a metal", "method": {"name": "r²SCAN", "program": "dft", "known_error": "In our tests on 21 metals, its reflectance near 633 nm missed the measured one by 4 percentage points in the median, but by 19 to 28 in copper, TiN and AuAl₂, and in an earlier test by 38 in VN."}, "notes": ["The spectrum is that of independent particles, without local fields or spin–orbit coupling. The free electrons' damping isn't calculated, but taken as 0.1 eV. The transitions between bands are smeared by 0.1 eV, and their lifetimes, which would smooth peaks and dips, are left out.", "A reflectance is a flat surface's at normal incidence, and the colour is that of its mirror reflection in daylight. They and ε are means over polarisations. The film is free-standing and has that mean ε, and the sunlight is AM1.5G. The sphere is far smaller than the wavelength, and a value for a range is a mean over photon energy.", "The lowest plasmon is taken as the first energy at which ε₁ rises through zero with an ε₂ under 2, or under 5 if that zero is sharp. The strongest peak of energy loss can lie far higher. Over 8 eV ε₁ often grazes zero, so the plasmon can be many eV wide, and another zero could have counted. Its energy hasn't been tested against measurement."], "caution": "The crystal's structure or ground state is in some doubt; see the notes after the results.", "structure": {"cell": {"a": 9.881, "b": 7.959, "c": 10.384}, "sites": [["Lu", "4c", 0, 0.1025, 0.25], ["Lu", "8e", 0.2904, 0, 0], ["Tl", "4c", 0, 0.4979, 0.25], ["Tl", "8f", 0, 0.2021, 0.534], ["Tl", "8g", 0.224, 0.7873, 0.25]], "relaxed_in": "r²SCAN", "starting_structure": "a calculated one from the Materials Project"}, "values": {"unscreened_plasma_energy_of_free_electrons_eV": 3.82, "least_unscreened_plasma_energy_over_polarisations_eV": 3.66, "polarisation_of_plasmon_and_onset": "along a", "lowest_plasmon_eV": 11.34, "interband_onset_eV": null, "reflectance_percent": {"450 nm": 60, "550 nm": 63, "633 nm": 66, "650 nm": 67}, "permittivity_at_633_nm": {"ε1": -10, "ε2": 22}, "interband_ε2": {"0.5 eV": 95, "0.75 eV": 62, "1 eV": 51, "1.25 eV": 43, "1.5 eV": 34, "2 eV": 22, "3 eV": 13, "5 eV": 6.6}, "plasmonic_quality_−ε1/ε2_at_633_nm": 0.46, "colour_CIELAB": {"L*": 84, "a*": 1, "b*": 3, "C*": 3}, "sunlight_absorbed_by_an_opaque_piece_percent": 33, "daylight_through_a_10_nm_film_percent": 21, "width_of_hyperbolic_range_eV": 0.0, "absorption_of_a_small_sphere_in_water_um2_per_um3": {"400 to 700 nm": 15, "700 to 1350 nm": 3.6}, "mean_interband_ε2_from_800_to_2500_nm": 54}, "ground_state": {"method": "r²SCAN", "program": "dft", "energy_above_hull_meV_per_atom": 13, "magnetic_order": "none"}, "notes_on_the_results": {"notes": ["The free electrons' plasma energy is 3.82 eV (4.1 along a, 3.7 along b and 3.7 along c). The plasmon is given for light polarised along a, where the crystal conducts best. With the transitions between bands, the lowest plasmon lies at 11.34 eV, where that polarisation's ε₁ rises through zero and ε₂, with the free electrons' part, is 0.52.", "For light polarised along a, the ε₂ of the transitions between bands is already over 1 at 0.3 eV, the lowest energy that is looked at, so no onset is given. A clear window, in which it stays under 1 just above the plasmon, is looked for only where the plasmon lies under 5 eV.", "At 633 nm, depending on the polarisation, it reflects 65% along a, 68% along b and 64% along c, a contrast of 4 points.", "The absorption of a small sphere of it in water has no strong, clear peak between 0.5 and 5 eV, but rises to 78 μm² per μm³ by 5 eV. The sphere's plasmon needs ε₁ near −3.5 and a small ε₂.", "The remaining notes are on the crystal's structure and ground state.", "Another structure of this formula, one built by analogy with a form of Lu₃Ga₅, in space group Pnma, lies 6 meV per atom below the crystal."]}, "run_times": {"this_property": ["r²SCAN single point with independent-particle optics (16 atoms, 144 k-points, 72-point k-mesh for the optics, 286 bands, k·p interpolation between the k-points): 3.5 min on 4 vCPUs (AMD EPYC)."]}}